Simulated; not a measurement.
{"formula": "Sr2Pd6GaAs", "space_group": "R-3m", "property": "optical response and colour of a metal", "method": {"name": "r²SCAN", "program": "dft", "known_error": "In our tests on 21 metals, its reflectance near 633 nm missed the measured one by 4 percentage points in the median, but by 19 to 28 in copper, TiN and AuAl₂, and in an earlier test by 38 in VN."}, "notes": ["The spectrum is that of independent particles, without local fields or spin–orbit coupling. The free electrons' damping isn't calculated, but taken as 0.1 eV. The transitions between bands are smeared by 0.1 eV, and their lifetimes, which would smooth peaks and dips, are left out.", "A reflectance is a flat surface's at normal incidence, and the colour is that of its mirror reflection in daylight. They and ε are means over polarisations. The film is free-standing and has that mean ε, and the sunlight is AM1.5G. The sphere is far smaller than the wavelength, and a value for a range is a mean over photon energy."], "caution": "Some of these results are doubtful; see the notes after them.", "values": {"unscreened_plasma_energy_of_free_electrons_eV": null, "polarisation_of_plasmon_and_onset": "none, as they are those of the mean ε", "lowest_plasmon_eV": null, "interband_onset_eV": null, "reflectance_percent": {"450 nm": 50, "550 nm": 50, "633 nm": 49, "650 nm": 49}, "permittivity_at_633_nm": {"ε1": 1.2, "ε2": 16}, "interband_ε2": {"0.5 eV": 40, "0.75 eV": 50, "1 eV": 39, "1.25 eV": 26, "1.5 eV": 20, "2 eV": 16, "3 eV": 9.8, "5 eV": 4.3}, "colour_CIELAB": {"L*": 76, "a*": -1, "b*": 0, "C*": 1}, "sunlight_absorbed_by_an_opaque_piece_percent": 46, "daylight_through_a_10_nm_film_percent": 29, "width_of_hyperbolic_range_eV": 0.0, "absorption_of_a_small_sphere_in_water_um2_per_um3": {"400 to 700 nm": 20, "700 to 1350 nm": 5.6}, "mean_interband_ε2_from_800_to_2500_nm": 36}, "structure": {"cell": {"a": 6.611, "c": 16.748}, "sites": [["Sr", "6c", 0, 0, 0.2809], ["Pd", "18h", 0.1375, 0.8625, 0.1135], ["Ga", "3a", 0, 0, 0], ["As", "3b", 0, 0, 0.5]], "relaxed_in": "r²SCAN", "starting_structure": "a calculated one from the Alexandria database"}, "ground_state": {"method": "r²SCAN", "program": "dft", "energy_above_hull_meV_per_atom": 68, "magnetic_order": "none"}, "notes_on_the_results": {"notes": ["In this method it is a semimetal, whose few free carriers depend on how the Fermi level is smeared. Their plasma energy comes out about 1.0 eV (1.1 across c and 0.8 along c), which is too rough to count as a value, and the plasmon gets none either.", "Up to 8 eV, the mean ε₂ of the transitions between bands has local peaks of 51 at 0.7 eV and 4.9 at 6.3 eV. It is already over 1 at 0.3 eV, the lowest energy that is looked at, so no onset is given.", "At 633 nm, by axis, ε is −0.22 + 13i across c and 4.1 + 21i along c. Depending on the polarisation, it reflects 47% across c and 51% along c, a contrast of 4 points.", "Between 0.5 and 5 eV, a small sphere of it in water absorbs with its most prominent peak at 3.78 eV, where its cross-section for each volume is 71 μm² per μm³ and ε is −1.6 + 4.6i for the polarisation that absorbs most. The sphere's plasmon needs ε₁ near −3.5 and a small ε₂.", "From 1.04 eV to 2.30 eV, ε₁ is negative for one polarisation and positive for another, and that is the widest of several such stretches. But to count as hyperbolic it has to be larger in size than ε₂ in both, and no such range is 0.05 eV wide. Within that stretch it comes nearest at 1.36 eV, where ε is −7.9 + 24i across c and 15 + 19i along c.", "The remaining notes are on the crystal's structure and ground state.", "The ground state's bands, in r²SCAN, touch or overlap only slightly, and that functional can close a real gap."]}, "run_times": {"this_property": ["r²SCAN single point with independent-particle optics (10 atoms, 7×7×7 k-mesh, 181 bands, k·p interpolation between the k-points): 1.9 min on 4 vCPUs (AMD EPYC)."]}}